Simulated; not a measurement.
{"material": "amorphous SiO₂/largely crystalline HfO₂ with an oxide layer of 50% Dy and 50% Ti", "family": "dipole layers between amorphous silica and largely crystalline hafnia", "design": {"dopant": "Dy", "codopant": "Ti", "share": 50}, "added_cations_1e14_per_cm2": {"Dy": 3.63, "Ti": 3.63}, "method": "Learned potentials made this structure. NEP89 quenched the two films, and PET-MAD relaxed them, and then, with every mass set to 25 u, melted the middle of the stack at 5000 K, held it at 3200 K for 4.5 ps, cooled it to 1400 K in 9 ps and then to 100 K, and relaxed it. r²SCAN in our DFT code at 500 eV (PAW, Γ point, dipole correction) then relaxed it for up to 12 steps, towards 0.12 eV/Å. Atoms tagged 0 stayed where the potentials put them, and those tagged 2 moved as one body. The undoped stacks' and crystalline oxides' values were calculated beforehand in our DFT code, with the same PAW files. A threshold shift is the vacuum step of a blank, which is the same stack with a layer of HfO₂, less this stack's. The learned potential is poor for open 4f shells, so it melted Y in place of Dy, and only the DFT relaxation tells the two apart. There Dy is trivalent, with its 4f electrons held in the core, so their levels are left out of the gap.", "check_against_measurements": "This method missed its check: for six elements, differences between mean shifts were 0.32 V off, where 0.25 was allowed and predicting no change gives 0.44. That supports a large change's direction, and not its size. The other quantities are unchecked. Measured with Dy alone, in other stacks: about −0.25 V from a 1 nm cap, of which an unknown share reached the interface (Van Elshocht et al., Journal of Vacuum Science and Technology B 27, 209, 2009). Measured with Ti alone, in other stacks: about +0.25 V for 1 nm of its oxide (Maeng et al., Applied Physics Letters 96, 082905, 2010).", "limits": "There is no silicon channel, gate metal or fixed charge, and the layer was put at the interface by hand. The potentials have no explicit long-range electrostatics. PET-MAD's energies favour large dipoles more than r²SCAN's do, so it probably exaggerates differences between layers. The slab's free faces can set its gap. The melt's height is fixed by an assumed volume for each oxide, which the added thickness mostly repeats.", "note": "This is one small glass. Its step scatters from glass to glass by 0.6 to 1.2 V, depending on the layer, so only the mean of many is a prediction. A state's shares are as our DFT code divides it among the atoms, and another division would give other shares.", "caution": "Some of these results are doubtful; see the notes after them.", "zero_of_the_shifts": "The blank only adds HfO₂ to HfO₂, which should shift nothing, yet its vacuum step lies 0.26 ± 0.05 V from that of the stack with no layer, for an unknown cause. So the zero of these shifts is unsure by about that much, and those from the blank were mostly more negative than the measured ones. This layer's mean shift is negative from the blank and positive from the stack with no layer, so the calculation doesn't show which way it moves a threshold.", "threshold_shift_of_all_cells_V": {"mean": -0.219, "standard_error": 0.068, "cells": 127, "mean_from_the_stack_with_no_layer": 0.053}, "r2SCAN": {"vacuum_step_hafnia_less_silica_eV": -1.008, "slab_gap_eV": 2.934, "highest_filled_state_shares": {"Si": 0.0, "O": 0.94, "Hf": 0.05, "Dy": 0.01, "Ti": 0.0}, "lowest_empty_state_shares": {"Si": 0.01, "O": 0.2, "Hf": 0.01, "Dy": 0.02, "Ti": 0.76}, "threshold_shift_V": -0.41, "largest_force_left_eV_per_angstrom": 0.517, "dopants": {"Dy": {"effective_coordination_number": 5.75, "oxygen_bond_angstrom": 2.294, "share_of_its_oxygens_on_Si": 0.36, "share_of_its_oxygens_on_Hf": 0.64}, "Ti": {"effective_coordination_number": 4.31, "oxygen_bond_angstrom": 1.875, "share_of_its_oxygens_on_Si": 0.4, "share_of_its_oxygens_on_Hf": 0.33}}, "Si_O_Si_bridges": 43, "oxygens_on_one_Si": 10, "O_O_bonds": 0}, "structure_from_the_learned_potentials": {"cell_angstrom": [10.5, 10.5, 29.0], "elements": "Si O O Si Si Si Si O O Si Si O Si O O O O O O Si O O Si O O O O Si O Si O Si O O O O O O Si O O O Si O Si O Si Si O Si O Si Si O O Si O O O O O O O Si O Si O O O O O O O O O Hf Hf Hf O O O Hf O Hf O Hf O Hf Hf Hf O O O Hf O O Hf Hf O O Hf Hf O O O Hf O O Hf O O Hf O O O O O Hf Hf O O Hf O O Hf O O Hf Hf O O O O O O O O O O O Hf O O O O O Dy O O Ti Ti O Dy O Dy Ti O O Ti Dy O O O O O O", "tags": "0001100000110101011101100110010111110111010011111000110111100100101010101212122222122221221121121121212111221112112121221122122221112112112111221111111111111111111111", "positions_angstrom": [[0.76, 0.581, 5.909], [4.452, 4.374, 8.075], [8.65, 3.185, 6.798], [9.672, 6.419, 12.303], [9.429, 3.9, 10.525], [4.683, 7.5, 6.608], [5.706, 1.906, 6.001], [0.191, 9.733, 6.615], [2.17, 0.05, 5.256], [8.631, 1.666, 6.209], [6.275, 7.278, 10.553], [4.684, 7.266, 10.34], [9.533, 9.768, 7.758], [0.196, 6.729, 13.564], [4.379, 6.017, 5.995], [8.355, 6.206, 13.308], [1.183, 1.844, 6.834], [3.515, 9.919, 11.564], [8.999, 9.61, 12.256], [8.656, 1.924, 11.537], [5.341, 3.475, 5.737], [5.847, 10.193, 9.216], [6.732, 5.818, 13.157], [3.704, 10.429, 7.511], [3.813, 7.754, 7.964], [5.653, 0.722, 11.64], [9.765, 7.55, 11.141], [9.352, 4.511, 7.402], [2.787, 3.875, 6.098], [1.867, 6.692, 13.556], [4.206, 8.718, 5.618], [5.393, 3.703, 14.66], [3.907, 1.33, 9.772], [8.862, 1.638, 13.129], [1.374, 2.832, 13.821], [7.94, 0.736, 10.665], [7.197, 1.58, 5.458], [6.772, 8.751, 11.061], [3.23, 4.299, 9.236], [6.555, 6.07, 11.58], [8.646, 0.603, 7.451], [9.981, 5.05, 11.524], [1.56, 3.396, 7.045], [2.054, 3.38, 8.591], [3.372, 7.239, 9.406], [2.442, 6.774, 15.055], [9.941, 9.194, 10.979], [4.07, 0.911, 11.358], [2.266, 8.202, 10.051], [7.62, 7.162, 7.757], [9.89, 1.242, 5.216], [4.726, 0.668, 8.541], [6.59, 10.328, 10.664], [3.385, 1.861, 12.422], [8.622, 8.436, 7.754], [2.264, 8.952, 11.479], [7.116, 6.848, 9.247], [3.437, 3.885, 10.788], [3.892, 3.947, 14.016], [9.582, 4.357, 8.998], [0.354, 4.46, 6.766], [9.902, 9.697, 9.407], [4.675, 0.869, 5.281], [4.265, 4.461, 6.45], [10.11, 2.429, 10.867], [3.661, 10.243, 5.886], [2.663, 5.814, 9.283], [8.454, 5.859, 7.173], [0.87, 9.738, 11.521], [5.608, 1.663, 7.618], [7.962, 3.378, 11.09], [6.298, 7.531, 6.87], [10.351, 5.198, 20.058], [6.615, 1.625, 23.782], [7.004, 10.045, 19.401], [5.177, 1.624, 22.256], [2.591, 9.144, 16.752], [10.433, 5.119, 22.252], [6.29, 10.373, 21.969], [9.06, 5.118, 23.72], [3.764, 6.879, 21.777], [10.427, 1.623, 22.253], [9.694, 3.963, 15.194], [5.175, 8.625, 22.262], [3.762, 10.377, 21.774], [7.763, 10.372, 23.354], [9.022, 3.364, 21.769], [3.928, 6.756, 19.53], [7.765, 6.872, 23.355], [7.766, 3.369, 23.352], [9.398, 0.516, 15.26], [10.013, 8.613, 20.143], [3.804, 8.629, 23.734], [8.802, 3.415, 19.618], [7.855, 5.35, 19.364], [9.016, 6.874, 21.77], [3.605, 0.052, 19.673], [8.911, 10.368, 19.711], [1.363, 8.624, 23.781], [10.344, 6.311, 17.654], [2.513, 6.874, 23.359], [6.365, 1.474, 18.527], [6.298, 3.372, 21.961], [0.842, 1.848, 16.222], [7.5, 5.857, 16.581], [3.709, 3.391, 19.578], [1.049, 3.371, 21.961], [6.621, 5.12, 23.782], [0.907, 1.598, 18.316], [0.68, 8.915, 16.266], [5.336, 6.632, 18.032], [2.514, 3.371, 23.355], [4.696, 0.125, 18.04], [2.551, 5.194, 19.639], [1.042, 6.873, 21.968], [4.615, 8.637, 20.001], [1.04, 10.375, 21.968], [9.233, 6.905, 19.309], [2.51, 10.375, 23.358], [9.056, 8.624, 23.725], [6.847, 0.248, 16.834], [5.406, 0.133, 15.475], [3.806, 1.624, 23.731], [3.771, 3.37, 21.773], [6.441, 4.828, 17.876], [6.29, 6.874, 21.971], [1.369, 5.121, 23.781], [10.427, 8.624, 22.254], [5.182, 5.121, 22.258], [5.294, 2.147, 15.097], [2.358, 3.399, 17.732], [10.255, 1.569, 20.107], [9.012, 10.374, 21.767], [5.035, 5.043, 20.078], [4.951, 1.591, 20.16], [6.616, 8.623, 23.784], [2.046, 10.244, 18.321], [5.088, 3.13, 18.181], [1.363, 1.627, 23.783], [7.764, 1.735, 19.984], [1.041, 4.897, 18.385], [4.763, 8.743, 16.14], [3.809, 5.122, 23.726], [9.056, 1.618, 23.727], [2.162, 5.367, 12.702], [3.285, 0.283, 15.613], [2.82, 2.411, 15.545], [9.791, 0.317, 17.945], [8.681, 8.608, 15.121], [8.421, 10.15, 13.893], [2.751, 3.635, 12.535], [2.39, 7.977, 12.747], [9.244, 6.207, 15.572], [6.537, 4.25, 13.651], [4.522, 6.617, 15.708], [10.262, 2.394, 14.726], [2.865, 7.496, 17.935], [7.582, 3.125, 17.964], [9.529, 9.554, 16.49], [6.233, 8.738, 17.95], [10.296, 3.352, 18.267], [8.523, 8.356, 17.972], [2.43, 1.77, 19.748], [5.783, 6.733, 14.028], [6.639, 10.201, 14.007], [5.275, 4.56, 16.035]]}, "structure_after_r2SCAN": {"cell_angstrom": [10.5, 10.5, 29.0], "elements": "Si O O Si Si Si Si O O Si Si O Si O O O O O O Si O O Si O O O O Si O Si O Si O O O O O O Si O O O Si O Si O Si Si O Si O Si Si O O Si O O O O O O O Si O Si O O O O O O O O O Hf Hf Hf O O O Hf O Hf O Hf O Hf Hf Hf O O O Hf O O Hf Hf O O Hf Hf O O O Hf O O Hf O O Hf O O O O O Hf Hf O O Hf O O Hf O O Hf Hf O O O O O O O O O O O Hf O O O O O Dy O O Ti Ti O Dy O Dy Ti O O Ti Dy O O O O O O", "tags": "0001100000110101011101100110010111110111010011111000110111100100101010101212122222122221221121121121212111221112112121221122122221112112112111221111111111111111111111", "positions_angstrom": [[0.76, 0.581, 5.909], [4.452, 4.374, 8.075], [8.65, 3.185, 6.798], [10.13, 6.244, 12.156], [9.671, 3.772, 10.464], [4.683, 7.5, 6.608], [5.706, 1.906, 6.001], [0.191, 9.733, 6.615], [2.17, 0.05, 5.256], [8.631, 1.666, 6.209], [6.328, 7.219, 10.545], [4.739, 7.115, 10.346], [9.533, 9.768, 7.758], [0.634, 6.556, 13.442], [4.379, 6.017, 5.995], [8.786, 6.012, 13.076], [1.183, 1.844, 6.834], [3.554, 10.221, 11.654], [9.035, 9.37, 12.024], [8.812, 1.778, 11.302], [5.341, 3.475, 5.737], [5.817, 10.131, 9.167], [7.153, 5.664, 13.015], [3.704, 10.429, 7.511], [3.813, 7.754, 7.964], [5.872, 0.754, 11.551], [10.217, 7.416, 11.04], [9.352, 4.511, 7.402], [2.787, 3.875, 6.098], [2.276, 6.864, 13.47], [4.206, 8.718, 5.618], [5.899, 3.609, 14.568], [4.028, 1.426, 9.797], [9.05, 1.444, 12.858], [1.721, 3.079, 13.486], [8.055, 0.632, 10.415], [7.197, 1.58, 5.458], [6.758, 8.712, 11.011], [3.224, 4.335, 9.195], [6.727, 6.014, 11.52], [8.646, 0.603, 7.451], [10.448, 4.85, 11.413], [1.56, 3.396, 7.045], [2.054, 3.38, 8.591], [3.426, 7.241, 9.422], [2.915, 6.966, 14.938], [10.124, 9.074, 10.87], [4.31, 1.1, 11.39], [2.472, 8.338, 10.1], [7.62, 7.162, 7.757], [9.89, 1.242, 5.216], [4.726, 0.668, 8.541], [6.676, 10.269, 10.552], [3.924, 2.107, 12.58], [8.622, 8.436, 7.754], [2.394, 9.174, 11.472], [7.149, 6.817, 9.23], [3.545, 3.898, 10.708], [4.338, 4.14, 14.17], [9.582, 4.357, 8.998], [0.354, 4.46, 6.766], [10.049, 9.615, 9.33], [4.675, 0.869, 5.281], [4.265, 4.461, 6.45], [10.267, 2.244, 10.603], [3.661, 10.243, 5.886], [2.629, 5.848, 9.295], [8.454, 5.859, 7.173], [0.931, 9.82, 11.468], [5.608, 1.663, 7.618], [8.206, 3.31, 11.057], [6.298, 7.531, 6.87], [11.129, 5.222, 19.594], [7.338, 1.505, 23.326], [7.607, 9.833, 18.955], [5.9, 1.504, 21.8], [2.998, 8.804, 16.311], [11.156, 4.999, 21.796], [7.013, 10.252, 21.514], [9.783, 4.998, 23.264], [4.487, 6.759, 21.321], [11.15, 1.503, 21.798], [9.932, 3.871, 14.953], [5.898, 8.505, 21.806], [4.485, 10.257, 21.318], [8.486, 10.252, 22.898], [9.745, 3.243, 21.313], [4.468, 6.594, 19.151], [8.488, 6.751, 22.899], [8.489, 3.248, 22.896], [9.822, 0.496, 14.906], [10.707, 8.424, 19.717], [4.527, 8.509, 23.278], [9.557, 3.217, 19.193], [8.562, 5.096, 19.245], [9.739, 6.753, 21.314], [4.307, -0.103, 19.17], [9.56, 10.138, 19.242], [2.086, 8.504, 23.326], [10.912, 6.172, 17.182], [3.236, 6.753, 22.903], [7.074, 1.346, 18.09], [7.022, 3.252, 21.505], [1.304, 1.841, 15.786], [8.169, 6.305, 16.982], [4.36, 3.2, 19.154], [1.772, 3.251, 21.505], [7.344, 5.0, 23.326], [1.562, 1.534, 17.916], [1.11, 8.831, 15.803], [5.774, 6.46, 17.637], [3.238, 3.251, 22.9], [5.278, 0.299, 17.493], [3.238, 4.935, 19.382], [1.765, 6.753, 21.512], [5.188, 8.501, 19.438], [1.763, 10.254, 21.512], [9.856, 6.715, 18.854], [3.234, 10.254, 22.902], [9.779, 8.503, 23.269], [7.479, 0.03, 16.44], [5.743, -0.032, 15.348], [4.529, 1.504, 23.275], [4.494, 3.25, 21.317], [7.042, 4.747, 17.866], [7.014, 6.754, 21.515], [2.092, 5.001, 23.326], [11.15, 8.504, 21.798], [5.905, 5.001, 21.802], [5.656, 2.04, 14.921], [3.082, 3.332, 17.26], [10.974, 1.458, 19.67], [9.735, 10.254, 21.312], [5.77, 4.947, 19.623], [5.658, 1.437, 19.723], [7.339, 8.502, 23.329], [2.711, 9.952, 17.928], [5.806, 3.039, 17.844], [2.086, 1.507, 23.327], [8.497, 1.524, 19.517], [1.859, 4.944, 17.935], [5.194, 8.519, 15.965], [4.532, 5.002, 23.271], [9.779, 1.498, 23.271], [2.862, 5.675, 12.584], [3.643, -0.006, 15.243], [3.27, 2.16, 14.998], [10.434, 0.335, 17.521], [9.044, 8.536, 14.864], [8.66, 10.074, 13.667], [3.136, 3.877, 12.521], [2.553, 8.26, 12.775], [9.603, 6.254, 15.397], [6.889, 4.077, 13.362], [4.982, 6.308, 15.541], [10.605, 2.374, 14.461], [3.159, 6.94, 17.618], [8.269, 3.075, 17.598], [10.017, 9.567, 16.14], [7.041, 8.417, 17.444], [11.092, 3.321, 17.895], [9.322, 8.499, 17.644], [3.117, 1.599, 19.269], [6.432, 6.632, 14.046], [6.895, 10.065, 13.788], [6.284, 4.51, 15.844]]}, "notes_on_the_results": {"known_limit": "Where our DFT code holds a lanthanide's 4f shell in the core, it uses pslibrary's PAW files with an added f projector. That projector was set by agreement with VASP, so a repeat in VASP isn't wholly independent. "}, "run_times": ["melt and quench of 2 cells with the learned potential PET-MAD, 64 runs (166 atoms): 2,446 to 5,198 s each on 4 vCPUs (AMD EPYC, Intel Xeon).", "r²SCAN relaxation in our DFT code, 127 runs (166 atoms): 114 to 1,018 s each on 16 vCPUs (AMD EPYC, Intel Xeon).", "HSE06 single point in our DFT code, 4 runs (166 atoms): 541 to 1,932 s each on 16 vCPUs (AMD EPYC, Intel Xeon)."]}